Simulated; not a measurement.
{"formula": "PbRu(PO4)2", "space_group": "C2/m", "property": "magnetic ordering temperature, exchange couplings and magnons", "method": {"name": "r²SCAN fit to collinear orders' energies, with a classical Monte Carlo", "program": "The DFT code and UppASD 6.0.2", "known_error": "On insulators in our tests, it came within a quarter of the measured ordering temperature for 8 of 17, and was mostly too high."}, "notes": ["These values belong to the calculated collinear order, which may well not be the real one, and another order would have others.", "The couplings are from the energies of collinear orders, with the relaxed crystal held. 10 runs were made, in cells of up to 24 atoms. The k-meshes have 60 to 72 points.", "They are fitted to E = −Σ J e·e over pairs of unit vectors, so a positive J favours parallel spins. There are 5 couplings, out to 9.1 Å, which take in those of longer bonds. The fit has no separate term for 3 bonds within that reach, the shortest at 8.01 Å, so their couplings are either missing or taken in by others. They have as many terms as there are energies, so nothing tests the fit.", "The model leaves out anisotropy, which can hold a collinear order against a small gain.", "The Curie–Weiss temperature is much rougher than an ordering temperature, and can have the wrong sign where couplings compete.", "A coupling's neighbours are the number of such pairs that an atom of its first site has, on average.", "With the same couplings, quantum spins S would have mean-field and Curie–Weiss temperatures (S + 1)/S times as large as these classical ones.", "The values leave out spin–orbit coupling.", "The remaining notes are on the crystal's structure and ground state.", "The magnetic orders were compared without spin–orbit coupling, which is strong on Ru, and can change which is lowest.", "r²SCAN can choose the wrong magnetic order, or give one to a crystal that really has none."], "caution": "Some of these results are doubtful; see the notes after them.", "values": {"neel_temperature_K": null, "mean_field_temperature_K": null, "curie_weiss_temperature_K": -68, "model_keeps_the_order": false, "magnon_bandwidth_meV": null, "mean_spins_with_what_they_induce_μB": {"Ru": 2.0}, "chief_couplings": [{"pair": "Ru–Ru", "distance_Å": 4.78, "neighbours": 4, "spins": "half opposed", "J_meV": -2.76}, {"pair": "Ru–Ru", "distance_Å": 5.23, "neighbours": 2, "spins": "opposed", "J_meV": -3.52}, {"pair": "Ru–Ru", "distance_Å": 7.48, "neighbours": 2, "spins": "parallel", "J_meV": 0.21}, {"pair": "Ru–Ru", "distance_Å": 8.64, "neighbours": 4, "spins": "half opposed", "J_meV": -0.04}, {"pair": "Ru–Ru", "distance_Å": 9.13, "neighbours": 4, "spins": "opposed", "J_meV": 0.03}]}, "structure": {"cell": {"a": 8.007, "b": 5.231, "c": 7.479, "beta": 93.98}, "sites": [["Pb", "2a", 0, 0, 0], ["Ru", "2c", 0, 0, 0.5], ["P", "4i", 0.3682, 0, 0.7107], ["O", "4i", 0.2408, 0, 0.5472], ["O", "4i", 0.3025, 0, 0.8947], ["O", "8j", 0.02, 0.2573, 0.3046]], "relaxed_in": "r²SCAN", "starting_structure": "a calculated one from the Open Quantum Materials Database"}, "ground_state": {"method": "r²SCAN", "program": "dft", "energy_above_hull_meV_per_atom": 4, "magnetic_order": "antiferromagnetic"}, "notes_on_the_results": {"notes": ["All of one atom's couplings add up to: Ru +7.35 meV. In such a sum each counts as positive where it favours this order. In the model, parallel spins lie 13 meV per spin above this order, with the structure held.", "Cooled in UppASD, the model ends in a spiral or canted state, 1.1 meV per spin below this order. That gain is 23.5% of the cooled state's energy. In that state the Ru–Ru pairs at 4.78 Å that are parallel in this order have a mean cosine of −0.38, and the Ru–Ru pairs at 4.78 Å that are opposed in this order have a mean cosine of −0.40.", "In a classical Monte Carlo (UppASD) the cooled state orders at 15 K, against 37 K in mean field. Since that state isn't the collinear order that was calculated, neither of its temperatures is given as a value.", "The remaining notes are on the crystal's structure and ground state.", "Without a U, the gap in r²SCAN of a compound with moments on an open d shell can be several times too narrow."]}, "run_times": {"this_property": ["r²SCAN single point, 10 runs (24 atoms, spin-polarised): from 5 s (72 k-points) to 29 s (60 k-points) on 16 vCPUs, summing to 2.9 min.", "UppASD, classical Heisenberg Monte Carlo temperature scan with the model's ground state (2 spins and 16 couplings per cell, supercells of some thousands of spins): 22 s on 16 vCPUs (Intel Xeon).", "Together these used 53 vCPU-minutes."]}}